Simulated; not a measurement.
{"formula": "Y3RuRh", "space_group": "P2_1/c", "property": "plasma frequency and Fermi velocity", "method": {"name": "r²SCAN", "program": "The DFT code and BoltzTraP2 26.3.1", "known_error": "In our tests on 28 metals, its plasma frequencies missed the measured ones by 13% in the median and were mostly too high, most of all in the magnets Fe and FeSn, at 1.7 and 2.6 times the measured."}, "notes": ["BoltzTraP2 interpolated the bands from 925 irreducible k-points. The sums over the Fermi surface are at 300 K, without spin–orbit coupling. The plasma frequency is Drude's, unscreened. All electrons are taken to have one mean free path λ, which isn't calculated. Correlations that make electrons heavier are left out."], "values": {"plasma_frequency_eV": 2.1, "rms_fermi_velocity_1e5_m_per_s": 2.54, "resistivity_times_mean_free_path_1e-16_ohm_m2": 30.6, "lowest_plasma_frequency_eV": 1.65, "highest_plasma_frequency_eV": 2.56, "resistivity_times_mean_free_path_along_best_axis_1e-16_ohm_m2": 21.8, "resistivity_times_mean_free_path_along_worst_axis_1e-16_ohm_m2": 45.5}, "structure": {"cell": {"a": 8.635, "b": 7.305, "c": 7.933, "beta": 112.09}, "sites": [["Y", "4e", 0.0271, 0.0097, 0.2128], ["Y", "4e", 0.2851, 0.6596, 0.1044], ["Y", "4e", 0.3601, 0.1974, 0.9693], ["Ru", "4e", 0.1023, 0.1752, 0.5658], ["Rh", "4e", 0.3835, 0.5219, 0.7949]], "relaxed_in": "r²SCAN", "starting_structure": "a calculated one from the Alexandria database"}, "ground_state": {"method": "r²SCAN", "program": "dft", "energy_above_hull_meV_per_atom": 63, "magnetic_order": "none"}, "notes_on_the_results": {"notes": ["The plasma frequency is 2.56 eV along b, 1.99 at 7° from [10−1] and 1.65 at 12° from [101], with a root mean square of 2.10. On their own k-mesh, these sums have 0.61 states per eV and atom at the Fermi level.", "The resistivity times λ is 21.8 × 10⁻¹⁶ Ω m² along b, 33.1 at 9° from [10−1] and 45.5 at 14° from [101], with a harmonic mean of 30.6."]}, "run_times": {"this_property": ["r²SCAN single point with band energies, 8 runs (20 atoms, 120 k-points): from 38 s (bands at 53 k-points) to 1.7 min (bands at 462 k-points) on 16 vCPUs (Intel Xeon), summing to 11 min.", "BoltzTraP2, band interpolation and Boltzmann transport, 4 runs (20 atoms, 9 bands): from 2 s (53 irreducible k-points) to 6 s (925 irreducible k-points) on 4 vCPUs (AMD EPYC), summing to 14 s.", "Together these used 2.9 vCPU-hours."]}}